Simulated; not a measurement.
{"step": "AlH3Cl* → AlH3* + Cl*", "face": "RuAl(100)", "about": "Part of a network of reactions for the thermal atomic layer deposition of RuAl on itself. The slab was cut from the crystal at rev-vdW-DF2's lattice (a = 2.993 Å), and is 8.8 Å thick, with its lowest 57% of atoms held and Al outermost. In rev-vdW-DF2 it had the lowest surface energy of 8 endings of 5 low-index faces that aren't polar, each in its smallest cell, at chemical potentials midway between those of the film's equilibria with its two neighbouring solids. In rev-vdW-DF2's tests of this slab with Cl, CO and an adatom, a finer k-mesh than the energies' moved an energy of adsorption by up to 0.02 eV (0.9%), a wider cell (where the site was the same) by 0.02 eV (0.9%), and more held layers by 0.02 eV (1.2%), where the percentages are of those energies' mean size.", "method": "Plane-wave PAW DFT in our DFT code. rev-vdW-DF2 made the structures and vibrations, from starts that learned potentials proposed, and r²SCAN+rVV10, optB88-vdW and RPBE are single points on those structures. optB88-vdW is close kin to rev-vdW-DF2, so their agreement shows little, and RPBE has no dispersion, so it binds large fragments too weakly. A star marks what is adsorbed. Each fragment is alone in its cell on a clean face, where a film that grows is crowded and rough. Energies are electronic, with no zero-point energy unless they say so. The slab is Al48Ru36, with its lowest 48 atoms held, in a cell of 1.07 nm² by 25 Å, with a dipole correction. Its k-mesh is 2×2 shifted for structures and 3×3 for energies, which are extrapolated from a Gaussian smearing of 0.2 eV. Each energy had a search for lower electronic states. rev-vdW-DF2's also tested for a magnet, and the other methods have spin only where it found one. Wavenumbers are with the slab held still, so by the reduced mass the stretch of a bond to one of its atoms is too low, by up to about half where that atom is much the lighter. Reactants and products are each at their lowest found, and apart, from runs that aren't among those timed here. Atoms count as bonded within 1.22 times the sum of their covalent radii plus 0.1 Å, and hollows of different stacking aren't told apart.", "search": "The learned potential PET-MAD began 18 scans and 40 guesses with the bonds half made, and refined the lowest, which it also tried at 24 other places. Another learned potential climbed from 32 copies of the lowest tops. DFT tried 2 of the lowest paths, and a lower one may exist. Moves between sites and conformers are taken to be faster than the step. One calculator jumped between all these structures, which is the likely cause of any warning on its trajectory's energy.", "known_errors": ["Against 15 barriers of small molecules on Ru, Rh, Ir and NiAl, derived from measurements (three are those of functionals that match molecular beams, one of them RPBE), the mean absolute error was 0.41 eV (46% of the mean size) in rev-vdW-DF2, 0.50 (55%) in r²SCAN+rVV10, 0.35 (39%) in optB88-vdW and 0.16 (18%) in RPBE. On average rev-vdW-DF2 put the 7 from the gas 0.56 eV (77%) too low, the 5 splittings on the surface 0.29 eV (31%) too low and the 3 recombinations 0.28 eV (22%) too high. In rev-vdW-DF2, 29 differences between them of over 0.2 eV (0.87 on average) were 58% off, and 86% had the right sign. So rev-vdW-DF2 missed our pass mark (0.2 eV and 25%, with differences under 50% off and 85% right in sign). RPBE met it. Trends between faces are barely tested. No measured case had a halogen, a precursor or a large ligand, or was on Mo or a silicide.", "In all 26 whole reactions that were checked against tabulated enthalpies (of metal halides, carbonyls and RuO₄), all four methods put the way from the gaseous precursor to the film too far uphill, by a mean 1.6 to 1.9 eV a molecule (47% to 57% of the mean size). Their spread doesn't show this error, and how it's shared among the steps is unknown.", "A random 162 steps were searched again on PET-MAD alone, about three times as hard and from another seed. In rev-vdW-DF2 its top was over 0.1 eV lower (about 14% of a typical barrier) in 24, and that much higher in 11. Only 10 of the lower ones were converged saddles that lead to the products, and those were at most 0.5 eV lower.", "As a test of the program alone, VASP made r²SCAN+rVV10 single points on the same structures for 1099 steps of smaller fragments without spin. Its barriers differed from our DFT code's by a mean 0.004 eV (0.6% of their mean size), and by at most 0.03."], "outcome": "The top is a saddle that was converged on DFT's forces, with a negative curvature along its mode. DFT relaxations from its two sides gave the structures before and after it. Those could stop at 0.05 eV/Å, so either may be a shelf and no true minimum.", "top_above_the_reactants_eV": {"rev-vdW-DF2": 0.65, "r²SCAN+rVV10": 0.76, "optB88-vdW": 0.64, "RPBE": 0.63, "range": "0.13 eV, 19% of their mean size (0.12 eV without RPBE)"}, "reaction_energy_eV": {"rev-vdW-DF2": 0.41, "r²SCAN+rVV10": 0.53, "optB88-vdW": 0.35, "RPBE": 0.3, "range": "0.23 eV, 58% of their mean size (0.18 eV without RPBE)", "signs": "agree"}, "rates": {"about": "By transition-state theory, at kT/h over the highest in free energy of the top and the two sides, with no tunnelling, diffusion or count of equivalent paths. Where two fragments meet, a constant is per site, and is to be multiplied by both coverages. The adsorbate's atoms vibrate harmonically on a rigid slab, with imaginary modes and those under 50 cm⁻¹ raised to that, which understates the entropy of what is loosely bound.", "°C": [200, 300, 400], "forward": {"rev-vdW-DF2_zero_point_change_to_the_top_eV": -0.07, "rev-vdW-DF2_prefactor_over_the_top_at_300_°C_per_s": "7.8e+12", "log10_rate_constant_per_s": {"rev-vdW-DF2": [6.6, 7.8, 8.6], "r²SCAN+rVV10": [5.4, 6.8, 7.8], "optB88-vdW": [6.8, 7.9, 8.7], "RPBE": [6.8, 7.9, 8.7], "range": [1.4, 1.1, 0.9], "range_without_RPBE": [1.4, 1.1, 0.9]}}, "backward": {"rev-vdW-DF2_zero_point_change_to_the_top_eV": -0.03, "rev-vdW-DF2_prefactor_over_the_top_at_300_°C_per_s": "8.9e+11", "log10_rate_constant_per_s": {"rev-vdW-DF2": [9.7, 10.1, 10.4], "r²SCAN+rVV10": [9.8, 10.1, 10.4], "optB88-vdW": [9.2, 9.6, 10.0], "RPBE": [8.7, 9.2, 9.6], "range": [1.1, 0.9, 0.8], "range_without_RPBE": [0.6, 0.5, 0.4]}}}, "in_rev-vdW-DF2": {"apart": {"AlH3Cl*": "Al to 4 Al and 1 Ru; Cl to 1 Al; H to 1 Al (×3)", "AlH3*": "Al to 4 Al and 1 Ru; H to 1 Al (×2)", "Cl*": "Cl to 1 Al"}, "along_the_path": {"before": {"eV_against_the_top_on_the_structures_mesh": -0.67, "parting_Al1–Cl2_Å": 2.32, "bonded": "Al to 4 Al and 1 Ru; Cl to 1 Al; H to 1 Al (×3)"}, "top": {"eV_against_the_top_on_the_structures_mesh": 0.0, "parting_Al1–Cl2_Å": 3.92, "bonded": "Al to 4 Al and 1 Ru; Cl to 2 Al; H to 1 Al (×3)"}, "after": {"eV_against_the_top_on_the_structures_mesh": -0.1, "parting_Al1–Cl2_Å": 4.99, "bonded": "Al to 4 Al and 1 Ru; Cl to 1 Al; H to 1 Al (×3)"}}, "at_the_top": {"bonds_to_the_slab_Å": {"Al1–Al(s)": [2.52, 2.64, 2.64, 2.91], "Al1–Ru(s)": [2.55], "Cl2–Al(s)": [2.35, 2.75], "H3–Al(s)": [1.8], "H4–Al(s)": [1.96], "H5–Al(s)": [1.97]}, "own_bonds_Å": {"Al1–H3": 1.71, "Al1–H4": 1.71, "Al1–H5": 1.71}, "bader_charge_e": -1.29, "bader_charges_e": {"Al1": 2.02, "Cl2": -0.86, "H3": -0.84, "H4": -0.8, "H5": -0.81}, "work_function_eV": {"clean": 3.36, "with_it": 4.02}, "d_band_centre_of_the_bonded_atoms_when_clean_eV": -1.24, "largest_move_of_a_slab_atom_Å": 0.25, "wavenumbers_cm-1": "26i 84 218 226 247 280 516 561 597 705 797 1164 1397 1418 1424", "structure_Å": "Al1 0.00 0.00 1.54; Cl2 1.93 -3.35 2.19; H3 -0.33 1.65 1.85; H4 1.65 0.04 1.99; H5 -1.53 -0.60 2.02; Ru(s) 0.03 -0.23 -1.01; Al(s) -0.42 2.02 0.08; Al(s) 2.22 0.17 0.12; Al(s) -2.14 -0.69 0.15; Al(s) 0.51 -2.43 0.02; Al(s) 2.87 -3.92 0.12"}}, "run_times": ["a search for a fragment's poses with the learned potential PET-MAD (89 atoms): 236 s on 16 vCPUs (AMD EPYC).", "a search for a step's saddles with the learned potential PET-MAD (89 atoms): 816 s on 16 vCPUs (AMD EPYC).", "rev-vdW-DF2 search for a saddle and its ends in our DFT code, with the learned potential PET-MAD choosing the steps, 2 runs (89 atoms): 372 to 460 s each on 16 vCPUs (AMD EPYC).", "rev-vdW-DF2 relaxation of a slab in our DFT code (84 atoms): 28 s on 16 vCPUs (AMD EPYC).", "rev-vdW-DF2 single point on a slab in our DFT code, with a search for lower electronic states, 3 runs (84 to 89 atoms): 19 to 243 s each on 16 vCPUs (AMD EPYC).", "r²SCAN+rVV10 single point on a slab in our DFT code, with a search for lower electronic states, 2 runs (84 to 89 atoms): 89 to 168 s each on 16 vCPUs (AMD EPYC).", "optB88-vdW single point on a slab in our DFT code, with a search for lower electronic states, 2 runs (84 to 89 atoms): 42 to 56 s each on 16 vCPUs (AMD EPYC).", "RPBE single point on a slab in our DFT code, with a search for lower electronic states, 2 runs (84 to 89 atoms): 21 to 39 s each on 16 vCPUs (AMD EPYC).", "searches for saddles and their ends with a learned potential, and not DFT (89 atoms): 6 s on one shared H100.", "rev-vdW-DF2 force constants of an adsorbate by finite differences in our DFT code (89 atoms): 372 s on 16 vCPUs (AMD EPYC)."]}